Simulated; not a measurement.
{"material": "amorphous Si₉₀Zr₁₀ oxynitride with 42% N", "nominal_atomic_percent": {"N": 26.17, "O": 36.14, "Si": 33.93, "Zr": 3.77}, "how_its_cells_were_made": "The learned potential PET-MAD-S 1.6 cooled 6 melts of about 100 atoms (starting temperature 3700 to 4300 K) at 82 to 95 K/ps, with its pressure corrected to DFT's, to 45% of their starting temperature, and then to 300 K in a few ps. VASP, in r²SCAN+rVV10 without spin, then relaxed each glass's atoms and volume at 0 K. Springs kept the hot anions from pairing. So fast a quench leaves more disorder than a real glass has, and the composition may really crystallise or unmix.", "cell": "Number 2 of 6. One cell's values scatter about the glass's.", "atoms_in_the_cell": {"N": 26, "O": 37, "Si": 34, "Zr": 4}, "structure": {"method": "A learned potential's quench, last relaxed in r²SCAN+rVV10 by our DFT code.", "cubic_cell_side_angstrom": 10.999, "positions_angstrom": {"N": [[10.74, 0.12, 4.37], [2.47, 7.97, 8.86], [9.89, 4.84, 10.6], [3.73, 10.45, 7.84], [8.31, 2.06, 1.1], [2.04, 9.19, 6.38], [9.19, 6.18, 3.76], [6.71, 2.04, 3.65], [3.8, 9.94, 1.42], [8.95, 7.98, 6.06], [1.24, 10.42, 10.76], [2.52, 1.34, 1.33], [1.48, 2.26, 3.94], [0.03, 8.42, 4.24], [6.76, 8.26, 7.87], [4.07, 3.06, 3.04], [3.88, 3.41, 10.86], [6.53, 0.33, 8.45], [9.21, 9.26, 10.43], [4.4, 5.89, 4.27], [4.22, 7.64, 6.66], [0.69, 6.0, 9.3], [6.48, 7.0, 5.67], [0.26, 6.87, 6.47], [0.02, 7.44, 0.47], [3.97, 0.58, 3.61]], "O": [[8.87, 1.37, 7.74], [8.35, 4.73, 2.05], [10.76, 4.07, 2.98], [5.82, 9.58, 3.1], [6.98, 2.37, 6.39], [10.07, 9.47, 2.04], [6.41, 4.6, 10.81], [2.25, 1.69, 9.63], [10.97, 1.98, 6.39], [8.25, 8.47, 3.63], [10.77, 1.63, 9.29], [6.46, 4.42, 4.86], [10.2, 3.79, 8.01], [4.44, 0.68, 10.41], [2.44, 5.43, 7.4], [0.88, 4.43, 5.41], [3.97, 5.47, 1.58], [8.41, 7.38, 1.24], [5.57, 5.59, 8.03], [4.66, 2.21, 8.32], [10.35, 8.62, 8.17], [3.42, 5.66, 9.86], [7.23, 2.98, 9.02], [2.17, 4.84, 3.26], [2.11, 0.86, 5.92], [1.52, 10.08, 2.57], [1.56, 5.01, 0.62], [3.66, 8.66, 4.05], [6.57, 6.39, 2.96], [6.21, 9.8, 10.96], [9.22, 6.14, 8.15], [7.03, 9.8, 5.41], [8.79, 3.44, 4.54], [2.17, 6.87, 5.12], [7.99, 10.9, 2.94], [5.8, 0.93, 1.67], [1.05, 10.81, 8.19]], "Si": [[7.51, 1.29, 2.27], [2.16, 10.61, 1.18], [10.26, 2.17, 7.82], [10.21, 5.1, 8.95], [7.33, 8.41, 6.24], [5.1, 10.72, 0.64], [2.3, 6.28, 8.82], [9.47, 7.72, 4.47], [5.73, 6.98, 7.26], [3.26, 8.71, 7.57], [9.63, 8.44, 0.85], [7.27, 9.75, 3.79], [4.84, 0.62, 8.55], [2.2, 10.76, 7.03], [7.31, 1.76, 7.89], [8.08, 6.38, 2.43], [3.79, 7.33, 4.99], [0.03, 9.91, 3.29], [3.76, 4.81, 3.05], [6.1, 5.93, 4.45], [9.87, 7.37, 7.31], [1.07, 3.88, 3.89], [5.15, 1.75, 3.15], [0.68, 1.21, 5.12], [9.3, 4.52, 3.43], [0.26, 5.82, 0.01], [1.42, 5.71, 6.18], [1.02, 0.65, 9.59], [2.8, 1.79, 3.0], [4.21, 9.89, 3.13], [1.03, 8.14, 5.56], [3.16, 4.87, 0.29], [7.26, 3.03, 4.94], [3.23, 1.92, 10.88]], "Zr": [[0.5, 8.62, 9.76], [7.49, 9.59, 9.45], [5.34, 4.01, 9.29], [8.15, 3.66, 0.01]]}}, "density": {"method": "The volume that VASP's r²SCAN+rVV10 gave after the learned potential's quench.", "known_error": "It was 4% from the measured density (root mean square) in 45 oxide glasses and dense films.", "g_per_cm3": 2.84}, "thermal_conductivity": {"method": "Calculated by the harmonic theory of Allen and Feldman, in r²SCAN+rVV10 without spin, by our plane-wave PAW DFT code. That relaxed the cell's atoms again at its volume, to 0.003 eV/Å, and found its force constants by perturbation theory, at 500 eV and Γ. They were interpolated to 4×4×4 wavevectors, with the long-ranged forces of the Born charges. A mode's diffusivity sums its couplings to the others by the heat flux, and we gave that sum's delta function a Gaussian's standard deviation of 1.6 meV, which is four spacings of the lower half of the modes. The modes have Bose–Einstein statistics, and the structure is frozen at every temperature. Anharmonicity, the long free paths of sound waves, any electrons' heat and a film's interfaces are left out.", "known_error": "It usually reads low, and it failed its check on films. For about 55 bulk oxide glasses at room temperature, it gave a median 0.8 of the measured value, and 0.65 to 1.1 for eight in ten. About a quarter of those were measured as diffusivities, which we multiplied by our own heat capacities. For 19 oxide and nitride films the median was 0.8 too, but that range was 0.5 to 1.6, and it predicted the changes between one laboratory's films no better than assuming none. In–Zn and In–Ga–Zn oxides read 0.45 to 0.75, and no oxide of Hf or Zr could be checked. Other temperatures are nearly unchecked, and the cold values can be much lower still, as Si₃N₄'s was at 100 K.", "at_300_k_w_per_m_k": 0.976, "along_x_y_and_z_at_300_k_w_per_m_k": [0.926, 1.03, 0.967], "by_temperature_w_per_m_k": {"100 K": 0.433, "150 K": 0.636, "200 K": 0.784, "250 K": 0.893, "300 K": 0.976, "400 K": 1.09, "500 K": 1.16, "600 K": 1.21}}, "dielectric_response": {"method": "Perturbation theory in r²SCAN+rVV10 by our DFT code, on a shifted 2×2×2 mesh, with the ions' part from the harmonic modes at Γ. One soft mode can dominate that part in a cell.", "known_error": "These weren't themselves checked against measurements. In 356 oxide cells both constants were a median 2% above those of a method in VASP, whose static constant erred by about 25% against measured oxides. That one was 1.6 to 1.8 times too high for five of nine films with much La or Zr, and only 0.4 to 0.6 of the four highest measured constants, those of Nb₂O₅, SrTa₂O₆, LaLuO₃ and a bismuth borate.", "electronic_dielectric_constant": 3.1, "static_dielectric_constant": 6.79, "mean_born_charges_e": {"N": -2.27, "O": -1.88, "Si": 3.28, "Zr": 4.34}}, "run_times": ["r²SCAN+rVV10 relaxation, perturbation theory with a field and Allen–Feldman sums in our DFT code (101 atoms): 456 s on 16 vCPUs (AMD EPYC)."]}